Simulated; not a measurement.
{"formula": "GaAl3N4", "space_group": "Pmn2_1", "property": "point defect", "of": {"defect": "O on N's site", "site": ["N", "4b", 0.2444, 0.6631, 0.3758]}, "method": {"name": "r²SCAN supercell at one k-point, searched from several starting structures in PBEsol, corrected for its size, and set against HSE06's band edges", "program": "VASP 6.6.1, with our DFT code for the band edges and the permittivity, and pydefect 0.10.1 for the correction", "known_error": "Twenty donors' levels were 0.15 eV from measured ones on average, but the seven deeper than 0.1 eV were 0.4 off and the worst 1.4; formation energies were 0.5 eV off for Schottky and Frenkel pairs, nearly all in halides, and a like calculation of neutral oxygen vacancies was 0.8 eV off."}, "notes": ["The remaining notes are on the crystal's structure and ground state.", "The gap in r²SCAN is typically 20 to 30% too narrow, by our tests."], "caution": "Some of these results are doubtful; see the notes after them.", "values": {"host_band_gap_eV": 4.96, "stable_charges": null, "transition_levels": [{"charges": "+1/0", "above_valence_band_eV": null, "below_conduction_band_eV": null}, {"charges": "0/-1", "above_valence_band_eV": null, "below_conduction_band_eV": null}], "formation_energy_with_fermi_level_at_valence_band_top_eV": {"+1": -2.08, "0": null, "-1": 6.71}, "formation_energy_with_fermi_level_in_mid_gap_eV": 0.41, "growth_for_these_energies": {"favours_the_defect": "most", "chemical_potentials_from_elements_at_0_K_eV": {"O": -4.21, "N": -1.31}, "in_equilibrium_with": ["elemental Ga", "solid AlN from the Materials Project", "solid Al₂O₃ from the Materials Project"]}, "unpaired_electrons": {"+1": 0, "0": 1, "-1": 0}}, "structure": {"cell": {"a": 6.248, "b": 5.41, "c": 5.039}, "sites": [["Ga", "2a", 0, 0.1661, 0], ["Al", "2a", 0, 0.8314, 0.4996], ["Al", "4b", 0.2499, 0.3339, 0.4995], ["N", "2a", 0, 0.1651, 0.3899], ["N", "2a", 0, 0.8248, 0.876], ["N", "4b", 0.2444, 0.6631, 0.3758]], "relaxed_in": "r²SCAN", "starting_structure": "a calculated one from the Alexandria database"}, "ground_state": {"method": "r²SCAN", "program": "our DFT code", "energy_above_hull_meV_per_atom": 2, "magnetic_order": "none"}, "notes_on_the_results": {"notes": ["Charges from +1 to −1 were calculated, in a supercell of 64 atoms whose images lie 9.7 Å apart. There, at one mean-value k-point, away from Γ, VASP relaxed eleven defect structures with PBEsol, and then, with r²SCAN, the best at each charge that the defect held. A relaxation stops, often at its first step in the second functional, once it is predicted to gain under 4 meV more in the first or 8 meV in the second, and that gain is counted. One that runs out of steps may have up to 50 meV left. The size correction (after Kumagai and Oba) uses a static permittivity of 8.1 to 9.4 by axis. Of three sites it is on the one that is lowest at a charge of +1, by 0.03 and 0.05 eV in PBEsol. Its other charges were started only there, and on another site its levels may differ.", "Aligned by the mean electrostatic potential, HSE06's valence-band top lies 0.64 eV below r²SCAN's, and its conduction-band bottom 0.12 eV above r²SCAN's, whose gap is 4.20 eV with the supercell's settings. Unless it is said below, a deep level stays put while those edges move, so its depth changes by that edge's shift.", "The charges' crossing (+1/−1) lies 4.40 eV above the valence-band top.", "At a charge of +1, it has 3 Al at 1.93 Å and 1 Ga at 2.08 Å, where N had 3 Al at 1.89 Å and 1 Ga at 1.95 Å. At a charge of −1, it has 3 Al at 1.77 to 1.84 Å, where N had 3 Al at 1.89 Å and 1 Ga at 1.95 Å (of which 1 Ga is now 2.74 Å away), and lies 0.9 Å off the site. At a charge of 0 the defect has the localised electron. 44% of its orbital is on one Ga, with 15% on one O and 26% in all on three N nearby. The Ga's 3 bonds to N, of 1.92 Å, lengthen by 0.07 Å, and its bond to O, of 2.08 Å, lengthens by 0.44 Å.", "These energies put the crystal 2 meV per atom above its competing phases of other formulas, which is within the functional's error, so it is taken as level with them, which narrows the chemical potentials' range or fixes them.", "The following capture's numbers are only for information, and aren't settled, since the energy of one of its two charges isn't. At a charge of 0 the defect can capture a hole from the valence-band top, which frees 4.00 eV. The atoms then move, by 2.2 amu^½ Å in mass-weighted distance, and give 1.36 eV to phonons, so the emission peaks at 2.64 eV. Of that relaxation, 0.23 eV is the correction for the cell's size, mostly for the ions' polarisation beyond it. The motion and its forces are only those within the cell. By the forces that set off that motion, the phonons' mean energy is 60 meV, and so the Huang–Rhys factor is 23. That makes the band 0.67 eV wide at half its height in the cold, and 0.74 eV at 300 K. The two states' parabolas cross 1.3 eV up, which is the classical barrier to capture without light. Any error in HSE06's gap passes into these energies.", "At a charge of 0 the electron is loosely trapped. In our tests such ones came out up to 1.1 eV deeper than in HSE06, so that charge's energy and levels aren't settled.", "These numbers aren't settled, and are only for information. The charges that came out stable are +1, 0 and −1. With the Fermi level at the valence-band top, the formation energy came out at 1.93 eV at a charge of 0. A localised carrier's energy is from an orbital of the distorted cell without it, and moves with its band edge from r²SCAN to HSE06. Counted from the valence-band top, the runs put the level (+1/0) at 4.00 eV and the level (0/−1) at 4.79 eV.", "N₂ and O₂ are taken as no richer than at 1000 K and 1 bar, and all else is at 0 K. With the Fermi level less than 2.08 eV above the valence-band top its energy is below zero, so it would form until it had pushed the Fermi level back.", "Only the nearest neighbours are listed, so longer bonds may be left out. HSE06 often makes so wide a gap too narrow, by a few tenths of an eV or, in the widest, by over 2 eV, so levels may lie further from one edge or both than is given, and one just inside the true gap may be missed. The edges' error also passes into the formation energies of charged states, and of those with a shallow or localised carrier."]}, "run_times": {"this_property": ["Our DFT code, r²SCAN single point (16 atoms, 54 k-points): 5 s on 4 vCPUs (AMD EPYC).", "Our DFT code, HSE06 single point (16 atoms, 36 k-points): 19 s on 16 vCPUs (AMD EPYC).", "Our DFT code, r²SCAN single point with band energies (16 atoms, 108 k-points, bands at 4 k-points): 7 s on 4 vCPUs (AMD EPYC).", "Our DFT code, r²SCAN DFPT Γ-point phonons, permittivity and Born charges with their ground state (16 atoms, 54 k-points, further k-points of its own for the field's response): 25 s on 16 vCPUs (AMD EPYC).", "pydefect, finite-size charge corrections, 15 runs: 2 to 3 s each on 4 vCPUs (AMD EPYC), summing to 36 s.", "Its runs, timed or not, include those on the perfect crystal, and any on an element, but not those behind its hull of competing phases."]}}